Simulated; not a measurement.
{"formula": "CuO", "space_group": "I4/m", "property": "altermagnetism and spin splitting", "method": {"name": "r²SCAN+U (U = 3 eV on Cu)", "program": "dft", "known_error": "Its classing of a given order agreed with a second analysis for all 137 antiferromagnets in our tests, so it is as sure as the calculated order and structure."}, "notes": ["These values belong to the calculated collinear order, which may well not be the real one, and another order would have others.", "In the calculated order, spins are opposed in half of the Cu–Cu pairs at 2.86 Å and in half at 2.98 Å. The real crystal's pattern can be another.", "The remaining notes are on the crystal's structure and ground state.", "In our tests on ten oxides and oxychlorides of divalent Cu, the gap in r²SCAN with a U missed measured ones by 0.4 eV on average, and was from 1.0 too narrow to 0.4 too wide.", "r²SCAN+U can choose the wrong magnetic order, or give one to a crystal that really has none."], "caution": "The crystal's structure or ground state is in some doubt; see the notes after the results.", "values": {"is_altermagnet": false, "largest_spin_moment_within_a_sphere_μB": 0.64, "best_other_order_less_best_altermagnet_meV_per_magnetic_atom": -38}, "measured": ["Measured on CuO (phase not stated): ordered moment 0.68 μB (for Cu, very low temperature).", "Measured on CuO (C2/c): ordered moment 0.65 μB (for Cu)."], "structure": {"cell": {"a": 6.887, "c": 3.871}, "sites": [["Cu", "8h", 0.1025, 0.2913, 0], ["O", "8h", 0.1734, 0.6405, 0]], "relaxed_in": "r²SCAN+U (U = 3 eV on Cu)", "starting_structure": "a calculated one from the Alexandria database"}, "ground_state": {"method": "r²SCAN+U", "program": "dft", "energy_above_hull_meV_per_atom": 76, "magnetic_order": "antiferromagnetic"}, "notes_on_the_results": {"notes": ["It isn't an altermagnet, since a translation takes one spin's atoms to the other's, which makes the two spins' bands the same at every k-point. Of the orders that were searched, the best altermagnet lies 38 meV per Cu higher. That compares the best order of each sort on the structure and k-points of the search's rougher runs, and so leaves out what each gains by relaxing.", "The remaining notes are on the crystal's structure and ground state.", "The crystal lies 76 meV per atom above another structure of this formula, one from the Materials Project in space group C2/c. That structure was calculated in its measured magnetic order, which our search of orders doesn't reach.", "In its magnetic order, a distortion strains the crystal by up to 0.2% and shifts atoms by up to 0.01 Å, which is averaged out in the structure that is given."]}}